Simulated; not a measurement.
{"formula": "Si", "crystal": "Si", "space_group": "Fd-3m", "property": "how much a point defect lowers the lattice thermal conductivity", "of": {"defect": "Ba on Si's site", "site": "8a (0.125, 0.125, 0.125)", "charge": 1, "unpaired_electrons": 1, "guest's_distance_from_that_site_in_r²SCAN_Å": 0.91, "masses_amu": {"Ba": 137.3, "Si": 28.1}, "1e20_per_cm3_as_percent_of_the_atoms": 0.2}, "series": ["Defects on Si's site in Si, at a charge of +1, as scatterers of heat", "Ba on Si's site in Si, at each charge, as a scatterer of heat", "Ba on Si's site in different crystals, at a charge of +1, as a scatterer of heat"], "method": {"programs": "VASP 6.6.1 for the forces, phono3py 4.13 for three-phonon scattering and the Boltzmann equation, FourPhonon 1.3 for four-phonon scattering, and our own scripts for the sum over the three lowest branches, isotope scattering (by Tamura's formula), relaxations, force constants and T-matrix", "steps": ["The defect's spin and starting structure were taken from a separate search of ours in VASP, among several structures.", "It was relaxed in r²SCAN in supercells of 64 and 216 sites, and from r²SCAN's structure in HSE06 and in PBEsol in 64, each at that method's own lattice constants, in a uniform background charge, with its spin held. Since one k-point can distort a defect in the small supercell, r²SCAN relaxed it there with 4 symmetric ones, and the force that one alone then leaves was taken out of the other two methods' relaxations. Its distances and stretching constants are given for the large supercell in r²SCAN, and for the small one in the other two. ", "In each of those, force constants were calculated for the guest and its first neighbours, and for any far-moved or spin-bearing atoms and their neighbours, by moves of ±0.02 Å, with symmetry used for equivalent atoms. In r²SCAN's small supercell that was done for the nearest 19 atoms, out to about the second neighbours, and every method takes the outer ones' part from there. HSE06 and PBEsol take the change from the small supercell to the large one from r²SCAN. Further out, to about 11 Å, the change in the force constants comes from the defect's strain and the pure crystal's third-order constants.", "Each phonon's rate of scattering is the T-matrix's, which holds to all orders for one defect in an endless crystal (after Mingo and others, 2010). It's averaged over the defect's orientations, multiplied by the concentration, and added to the phonon's other rates. A rate that is given for a frequency is a weighted mean over the phonons within about 12% of it, each scaled to it as the fourth power (or within about 20% and as the square, for the pure crystal's). So near a sharp resonance it can be far from the rate at that very frequency. Mass and bonds interfere, so their separate parts don't add up to the whole. A resonance here is a frequency at which one scattering channel's phase shift rises through an odd multiple of π/2, where that channel scatters as strongly as it can. It may be sharp or very broad, and is counted only if the shift goes on by at least 0.1π before it falls back. The shifts are found with the crystal's spectrum smoothed over about 0.2% of its highest frequency, so a resonance that needs a sharper feature of that spectrum, such as a flat band's edge, isn't counted. In 200 tests on coarser grids of frequencies and wavevectors, 96% gave the same result within 3%. In the others the lowest resonance moved by up to 60%, or was found on only one grid.", "The pure crystal was relaxed in each method, at 0 K and with no thermal expansion. HSE06's was relaxed in r²SCAN with the hybrid's change in the forces and stress added, as found in a supercell of 64 atoms.", "Its harmonic force constants come from moving each atom by ±0.02 Å, in r²SCAN in a supercell of 216 atoms. HSE06's and PBEsol's are those, plus the method's own difference from r²SCAN in 64 atoms. Each supercell has one k-point, away from Γ, and a cutoff of 420 eV.", "Its third- and fourth-order constants were fitted to the forces in small, randomly shaken supercells, in r²SCAN and in PBEsol. HSE06 has no fit of its own. It takes r²SCAN's, with the third order multiplied by 1.02, the ratio of the two methods' cubic forces in one shaken supercell.", "The conductivity is the lattice's alone, with three-phonon, four-phonon and natural isotope scattering, and is a mean over directions unless one is named. Relaxation times were summed over a mesh of 29,791 wavevectors, except in the three lowest branches, which our own script summed over 6,000 distinct ones that crowd towards Γ. There the three- and four-phonon rates are interpolated, with the three-phonon ones near Γ calculated on meshes two and four times as fine. For longer waves than were calculated, both are taken to fall as the square of the frequency. What the full solution of the Boltzmann equation adds to the relaxation times' result was taken from a mesh of 9,261 wavevectors, and the tunnelling between branches was added."], "known_error": "This method missed our pass mark against measurements at 300 K. For 11 impurities that give few free carriers, r²SCAN's added thermal resistivity is typically off by a factor of 1.6, either way, where the mark was 1.5. The worst three are off by 2.5 to 3, and the conductivity itself typically by 22%. Of 21 pairs of their samples that differ clearly, 15 are in the right order. A twelfth impurity gave no result. It's much worse for dopants that give free carriers. For five in Si, 3C-SiC and GaN, the measured added resistivity is typically four times r²SCAN's, and can be far more, probably because the carriers' own scattering is left out. So these values aren't those of a crystal with that many free carriers. The change in the force constants is cut off beyond the nearest atoms, in every method alike. Against r²SCAN's own forces for a frozen sound wave, on ten dopants, that put the bonds' part of the scattering off by about 10% in the middle of the acoustic band, and by a typical factor of 1.5 (2.7 at worst) at the lowest frequencies tested, either way. Against published calculations of 12 defects, r²SCAN's added resistivity is within 40% for nine. For three shallow dopants it's about two to four times smaller than theirs, which we haven't explained."}, "results": {"r²SCAN": {"mean_conductivity_at_300_K_without_free_carriers_W_per_m_K": {"pure": 159, "1e17 per cm³": 156, "1e18 per cm³": 142, "1e19 per cm³": 97.5, "1e20 per cm³": 33.7, "1e21 per cm³": 8.24}, "defects_per_cm3_that_lower_it_by": {"a tenth": 9.3e+17, "half": 1.8e+19}, "with_1e20_defects_per_cm3": {"fall_at_300_K_percent": 79, "added_thermal_resistivity_at_300_K_m_K_per_kW": 23, "conductivity_at_300_K_with_part_of_the_scattering_W_per_m_K": {"the change of mass alone": 66.1, "the change of the bonds alone": 40.5}, "other_conductivities_W_per_m_K": {"at 200 K": {"pure": 285, "with_defects": 40.6}, "at 400 K": {"pure": 110, "with_defects": 29.7}, "at 600 K": {"pure": 67.1, "with_defects": 24.1}, "with boundaries that limit free paths to 20 nm, at 300 K": {"pure": 17.9, "with_defects": 11.2}, "with boundaries that limit free paths to 100 nm, at 300 K": {"pure": 46.2, "with_defects": 18.4}, "with boundaries that limit free paths to 1000 nm, at 300 K": {"pure": 95.0, "with_defects": 23.9}}, "below_which_half_of_the_heat_is_carried_by_relaxation_times_at_300_K": {"frequency_THz": {"pure": 3.1}, "free_path_nm": {"pure": 370}}, "mean_scattering_rates_of_phonons_at_300_K_per_ns": {"1 THz": {"by_the_defects": 3.1, "by_their_mass_alone": 0.49, "by_their_bonds_alone": 48, "in_the_pure_crystal": 0.95}, "1.5 THz": {"by_the_defects": 260, "by_their_mass_alone": 3.6, "by_their_bonds_alone": 8.2, "in_the_pure_crystal": 2.5}, "2 THz": {"by_the_defects": 190, "by_their_mass_alone": 23, "by_their_bonds_alone": 150, "in_the_pure_crystal": 5.5}, "3 THz": {"by_the_defects": 100, "by_their_mass_alone": 320, "by_their_bonds_alone": 160, "in_the_pure_crystal": 14}, "4 THz": {"by_the_defects": 210, "by_their_mass_alone": 86, "by_their_bonds_alone": 210, "in_the_pure_crystal": 41}, "6 THz": {"by_the_defects": 200, "by_their_mass_alone": 65, "by_their_bonds_alone": 170, "in_the_pure_crystal": 53}}}, "lowest_resonance": {"frequency_THz": 0.65}, "the_guest's_neighbours": [{"to": "2 Si", "distance_Å": 3.0, "stretching_constant_eV_per_Å2": 3.9}, {"to": "1 Si", "distance_Å": 3.12, "stretching_constant_eV_per_Å2": 3.4}, {"to": "1 Si", "distance_Å": 3.14, "stretching_constant_eV_per_Å2": 3.1}], "Si's_neighbours_in_the_pure_crystal": [{"to": "4 Si", "distance_Å": 2.36, "stretching_constant_eV_per_Å2": 7.8}], "principal_stiffnesses_against_moving_that_atom_alone_eV_per_Å2": {"Ba": [2.8, 5.8, 8.2], "Si in the pure crystal": [13.8, 13.8, 13.8]}}, "HSE06": {"mean_conductivity_at_300_K_without_free_carriers_W_per_m_K": {"pure": 167, "1e17 per cm³": 165, "1e18 per cm³": 150, "1e19 per cm³": 103, "1e20 per cm³": 35.3, "1e21 per cm³": 7.91}, "defects_per_cm3_that_lower_it_by": {"a tenth": 9.7e+17, "half": 1.9e+19}, "with_1e20_defects_per_cm3": {"fall_at_300_K_percent": 79, "added_thermal_resistivity_at_300_K_m_K_per_kW": 22, "conductivity_at_300_K_with_part_of_the_scattering_W_per_m_K": {"the change of mass alone": 68.8, "the change of the bonds alone": 41.5}, "other_conductivities_W_per_m_K": {"at 200 K": {"pure": 302, "with_defects": 41.7}, "at 400 K": {"pure": 116, "with_defects": 31.3}, "at 600 K": {"pure": 70.9, "with_defects": 25.5}, "with boundaries that limit free paths to 20 nm, at 300 K": {"pure": 18.1, "with_defects": 11.2}, "with boundaries that limit free paths to 100 nm, at 300 K": {"pure": 46.6, "with_defects": 18.3}, "with boundaries that limit free paths to 1000 nm, at 300 K": {"pure": 97.0, "with_defects": 24.0}}, "below_which_half_of_the_heat_is_carried_by_relaxation_times_at_300_K": {"frequency_THz": {"pure": 3.0}, "free_path_nm": {"pure": 440}}, "mean_scattering_rates_of_phonons_at_300_K_per_ns": {"1 THz": {"by_the_defects": 1.9, "by_their_mass_alone": 0.48, "by_their_bonds_alone": 120, "in_the_pure_crystal": 0.88}, "1.5 THz": {"by_the_defects": 250, "by_their_mass_alone": 3.5, "by_their_bonds_alone": 4.3, "in_the_pure_crystal": 2.3}, "2 THz": {"by_the_defects": 260, "by_their_mass_alone": 22, "by_their_bonds_alone": 30, "in_the_pure_crystal": 5.0}, "3 THz": {"by_the_defects": 110, "by_their_mass_alone": 320, "by_their_bonds_alone": 160, "in_the_pure_crystal": 13}, "4 THz": {"by_the_defects": 200, "by_their_mass_alone": 85, "by_their_bonds_alone": 210, "in_the_pure_crystal": 39}, "6 THz": {"by_the_defects": 200, "by_their_mass_alone": 65, "by_their_bonds_alone": 180, "in_the_pure_crystal": 56}}}, "lowest_resonance": {"frequency_THz": 0.54}, "the_guest's_neighbours": [{"to": "1 Si", "distance_Å": 3.0, "stretching_constant_eV_per_Å2": 4.2}, {"to": "1 Si", "distance_Å": 3.01, "stretching_constant_eV_per_Å2": 3.7}, {"to": "1 Si", "distance_Å": 3.1, "stretching_constant_eV_per_Å2": 3.7}, {"to": "1 Si", "distance_Å": 3.12, "stretching_constant_eV_per_Å2": 3.2}, {"to": "2 Si", "distance_Å": 3.24, "stretching_constant_eV_per_Å2": 2.0}], "Si's_neighbours_in_the_pure_crystal": [{"to": "4 Si", "distance_Å": 2.35, "stretching_constant_eV_per_Å2": 8.1}], "principal_stiffnesses_against_moving_that_atom_alone_eV_per_Å2": {"Ba": [2.6, 6.0, 8.5], "Si in the pure crystal": [14.3, 14.3, 14.3]}}, "PBEsol": {"no_result": "Relaxed in PBEsol with one k-point, it left r²SCAN's structure, so it was relaxed again with 4 symmetric ones. Relaxed in PBEsol, in the small supercell with 4 symmetric k-points, its highest filled level lies only 0.06 eV below the lowest empty one of that spin. Its vibrations would then mix those levels, which force constants don't describe."}}, "agreement": "At 300 K, 1e20 of these defects per cm³ lower the mean conductivity by 79% in r²SCAN and 79% in HSE06. So the methods agree closely on the added resistivity, whose largest value is 1.04 times the smallest. Beside that of the Si that it replaces, the guest's mean stiffness is 59% lower in r²SCAN and 60% lower in HSE06. In r²SCAN and HSE06 the change of the bonds alone scatters more than that of mass. The lowest resonance is at 0.65 THz in r²SCAN and 0.54 THz in HSE06.", "structure": {"host": {"cell_in_Å": {"r²SCAN": {"a": 5.44}, "HSE06": {"a": 5.432}, "PBEsol": {"a": 5.436}}, "sites_in_r²SCAN": [["Si", "8a", 0.125, 0.125, 0.125]], "origin_choice": 2, "starting_structure": "a measured one from the Crystallography Open Database"}, "the_guest's_place_in_r²SCAN_as_fractions_of_the_cell": [0.158, 0.156, 0.286], "nearby_atoms_in_r²SCAN_in_Å_from_the_guest_with_x_along_a_and_y_in_the_plane_of_a_and_b": [["Ba", 0.0, 0.0, 0.0], ["Si", 1.8, -2.15, 1.05], ["Si", -2.16, 1.81, 1.04], ["Si", -1.52, -1.5, -2.28], ["Si", 1.34, 1.36, -2.49], ["Si", 2.65, -0.16, 1.95], ["Si", -0.18, 2.67, 1.95], ["Si", -0.2, -2.97, 1.9], ["Si", -2.98, -0.19, 1.9], ["Si", 1.17, 1.19, 3.23], ["Si", 2.54, 2.56, -0.88], ["Si", -1.53, -1.51, 3.22], ["Si", 2.61, -2.97, -0.95], ["Si", -2.98, 2.63, -0.95], ["Si", 3.91, 1.18, 0.47], ["Si", 1.17, 3.92, 0.47], ["Si", -2.88, -2.86, -0.93]]}, "notes": {"on all the methods": ["These values are for this defect alone, spread at random, with no clusters or precipitates. The higher concentrations may be far more than the crystal can dissolve.", "A charged defect comes with free carriers or with other defects that balance its charge, and their own scattering is left out, as is any heat that carriers conduct. For a shallow dopant, the free carriers can scatter more than the dopant does.", "Scattering by the defect's spin, or by its hopping between equivalent distortions, is left out.", "In r²SCAN the guest has moved 0.9 Å off the site of the Si that it replaces, so it isn't a plain substitution.", "Spin–orbit coupling is left out.", "In r²SCAN, the added resistivity at 1e20 per cm³ changes by 2.3% without the finest mesh of wavevectors, by relaxation times, and by 2% if the second neighbours' own force constants come from the strain alone.", "In the small supercell, one k-point leaves a force of up to 0.20 eV/Å in r²SCAN on the structure that was relaxed with several. So the defect feels its periodic images strongly there, and the other methods' differences from r²SCAN are less sure.", "In the small supercell, r²SCAN's relaxation had first stopped on a saddle point, as its force constants showed. Pushed off that and relaxed again, it ended 0.072 eV lower, and that is the structure used.", "The pure crystal's own force constants and scattering rates were calculated once beforehand, in 83 core-hours, which the runs below leave out.", "VASP prints its BRMIX warning once in a charged cell's first, rough run, since that starts from neutral atoms' density. That one is harmless."], "on r²SCAN": ["The guest is held so loosely that it would move by 0.30 Å (root mean square) along its softest direction at 300 K, against 0.07 Å in the pure crystal. Harmonic force constants describe that poorly, so these values are rough."], "on HSE06": ["The guest is held so loosely that it would move by 0.37 Å (root mean square) along its softest direction at 300 K, against 0.07 Å in the pure crystal. Harmonic force constants describe that poorly, so these values are rough."]}, "run_times": ["r²SCAN relaxation in VASP, 4 runs (64 to 216 atoms): 788 to 1,529 s each on 32 vCPUs (AMD EPYC, Intel Xeon).", "r²SCAN relaxation in VASP, 3 runs (64 atoms): 78 to 443 s each on 16 vCPUs (AMD EPYC).", "r²SCAN force constants in VASP, 8 runs (64 atoms): 278 to 2,024 s each on 16 vCPUs (AMD EPYC).", "the change in the force constants, and the supercell's stability, 6 runs: 1 to 2 s each on 4 vCPUs (AMD EPYC, Intel Xeon).", "r²SCAN force constants in VASP, 11 runs (216 atoms): 1,769 to 3,255 s each on 32 vCPUs (AMD EPYC, Intel Xeon).", "the T-matrix, and the Boltzmann equation in phono3py, 2 runs: 303 to 485 s each on 16 vCPUs (AMD EPYC, Intel Xeon).", "the scattering's phase shifts, for any resonances, 2 runs: 75 to 99 s each on 16 vCPUs (Intel Xeon).", "HSE06 relaxation in VASP (64 atoms): 913 s on 16 vCPUs (AMD EPYC).", "HSE06 single point, with the orbitals' phases, in VASP (64 atoms): 470 s on 16 vCPUs (AMD EPYC).", "HSE06 force constants in VASP, 14 runs (64 atoms): 1,056 to 1,651 s each on 16 vCPUs (AMD EPYC, Intel Xeon).", "PBEsol relaxation in VASP, 2 runs (64 atoms): 247 to 639 s each on 16 vCPUs (Intel Xeon).", "PBEsol force constants in VASP (64 atoms): 2,634 s on 16 vCPUs (AMD EPYC).", "PBEsol relaxation in VASP, 3 runs (64 atoms): 241 to 1,067 s each on 32 vCPUs (AMD EPYC, Intel Xeon)."]}